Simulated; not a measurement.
{"material": "amorphous SiO₂/largely crystalline HfO₂ with an oxide layer of 75% Y and 25% Lu", "family": "dipole layers between amorphous silica and largely crystalline hafnia", "design": {"dopant": "Y", "codopant": "Lu", "share": 25}, "added_cations_1e14_per_cm2": {"Lu": 1.81, "Y": 5.44}, "method": "Learned potentials made this structure. NEP89 quenched the two films, and PET-MAD relaxed them, and then, with every mass set to 25 u, melted the middle of the stack at 5000 K, held it at 3200 K for 4.5 ps, cooled it to 1400 K in 9 ps and then to 100 K, and relaxed it. r²SCAN at 500 eV (PAW, Γ point, dipole correction) then relaxed it for up to 12 steps, towards 0.12 eV/Å. Atoms tagged 0 stayed where the potentials put them, and those tagged 2 moved as one body. The undoped stacks' and crystalline oxides' values were calculated beforehand in the DFT code, with the same PAW files. A threshold shift is the vacuum step of a blank, which is the same stack with a layer of HfO₂, less this stack's.", "check_against_measurements": "This method missed its check: for six elements, differences between mean shifts were 0.32 V off, where 0.25 was allowed and predicting no change gives 0.44. That supports a large change's direction, and not its size. The other quantities are unchecked. No measured shift was compared for Lu. Measured with Y alone, in other stacks: −0.14 V for 0.1 nm of its oxide, and −0.22 V for 0.7 nm (Zheng et al., IEEE Transactions on Electron Devices, 2022).", "limits": "There is no silicon channel, gate metal or fixed charge, and the layer was put at the interface by hand. The potentials have no explicit long-range electrostatics. PET-MAD's energies favour large dipoles more than r²SCAN's do, so it probably exaggerates differences between layers. The slab's free faces can set its gap. The melt's height is fixed by an assumed volume for each oxide, which the added thickness mostly repeats.", "note": "This is one small glass. Its step scatters from glass to glass by 0.6 to 1.2 V, depending on the layer, so only the mean of many is a prediction. A state's shares are as the DFT code divides it among the atoms, and another division would give other shares.", "zero_of_the_shifts": "The blank only adds HfO₂ to HfO₂, which should shift nothing, yet its vacuum step lies 0.26 ± 0.05 V from that of the stack with no layer, for an unknown cause. So the zero of these shifts is unsure by about that much, and those from the blank were mostly more negative than the measured ones.", "threshold_shift_of_all_cells_V": {"mean": -0.288, "standard_error": 0.077, "cells": 128, "mean_from_the_stack_with_no_layer": -0.024}, "r2SCAN": {"vacuum_step_hafnia_less_silica_eV": -2.351, "slab_gap_eV": 3.339, "highest_filled_state_shares": {"O": 0.95, "Si": 0.04, "Hf": 0.0, "Y": 0.01, "Lu": 0.0}, "lowest_empty_state_shares": {"O": 0.48, "Si": 0.01, "Hf": 0.2, "Y": 0.18, "Lu": 0.13}, "threshold_shift_V": 0.955, "largest_force_left_eV_per_angstrom": 0.065, "dopants": {"Lu": {"effective_coordination_number": 5.98, "oxygen_bond_angstrom": 2.208, "share_of_its_oxygens_on_Si": 0.31, "share_of_its_oxygens_on_Hf": 0.77}, "Y": {"effective_coordination_number": 5.35, "oxygen_bond_angstrom": 2.258, "share_of_its_oxygens_on_Si": 0.25, "share_of_its_oxygens_on_Hf": 0.79}}, "Si_O_Si_bridges": 43, "oxygens_on_one_Si": 10, "O_O_bonds": 0}, "structure_from_the_learned_potentials": {"cell_angstrom": [10.5, 10.5, 29.0], "elements": "O O Si O Si O O O O O Si Si O O O O O O O Si O O Si O O O O O Si O O O O Si O Si O Si O O Si O O O Si O O O Si O Si Si Si Si Si O O O O O O O O O Si Si Si Si O Si O Si O O O Hf O O O O O O O Hf Hf O O O O O Hf Hf O O O O O O Hf Hf O O Hf O Hf O O Hf Hf O Hf Hf O O Hf O Hf O O Hf O O O O O O Hf O Hf O O Hf O O O Hf O Hf Hf O O Hf Hf O O Y Y Lu O O Y Y O O O O Y Y O O O O Lu O", "tags": "11101100100001111100010011001010101110101001101101000000001100000111111121221212111222211121221111211111122112211222122221212222112211121122211211111111111111111111", "positions_angstrom": [[2.165, 4.031, 12.315], [10.178, 4.723, 9.342], [2.24, 0.506, 9.326], [2.556, 7.418, 8.553], [2.14, 3.35, 16.254], [8.182, 1.277, 13.272], [2.048, 0.667, 7.726], [3.734, 3.728, 5.792], [1.624, 9.527, 9.698], [0.396, 8.59, 7.508], [4.088, 7.032, 8.203], [5.14, 9.681, 6.674], [4.251, 5.845, 7.115], [2.468, 2.91, 17.851], [5.168, 10.402, 11.807], [8.016, 3.823, 12.312], [0.041, 7.388, 9.641], [0.652, 5.891, 11.567], [7.866, 5.01, 7.403], [4.957, 4.532, 6.477], [5.914, 10.472, 7.875], [8.224, 0.009, 9.135], [1.022, 4.642, 8.366], [4.654, 8.32, 7.413], [6.31, 1.538, 10.144], [6.411, 8.867, 10.016], [7.579, 8.41, 7.704], [7.849, 2.363, 8.143], [8.845, 2.42, 12.245], [9.134, 9.117, 5.632], [10.308, 2.473, 12.939], [1.551, 3.405, 7.454], [7.171, 4.171, 9.786], [1.189, 8.236, 8.856], [7.434, 9.302, 12.422], [10.07, 6.025, 10.364], [5.222, 7.819, 12.019], [7.139, 3.821, 8.223], [3.337, 6.168, 11.576], [9.204, 5.132, 5.26], [2.091, 5.169, 11.236], [6.347, 9.361, 5.598], [3.873, 10.435, 6.0], [2.144, 4.876, 9.576], [6.065, 9.105, 11.57], [7.524, 7.031, 5.517], [6.004, 5.448, 11.664], [1.489, 1.57, 10.226], [2.306, 0.413, 6.142], [3.85, 0.521, 9.632], [7.704, 5.474, 5.855], [7.001, 9.549, 8.698], [0.225, 5.644, 5.648], [2.143, 3.384, 5.912], [7.676, 8.526, 6.079], [5.615, 3.677, 7.694], [6.231, 4.824, 5.448], [2.024, 1.841, 5.409], [4.9, 6.64, 9.546], [8.851, 1.938, 10.714], [0.423, 7.21, 5.192], [0.58, 5.734, 7.242], [1.295, 9.807, 5.477], [1.266, 4.502, 5.083], [0.193, 8.676, 5.917], [4.854, 6.488, 11.171], [7.436, 4.882, 11.194], [7.814, 1.512, 9.542], [8.559, 6.046, 10.963], [7.649, 10.258, 13.702], [4.171, 2.258, 11.626], [4.857, 1.138, 10.769], [9.188, 6.868, 22.082], [5.688, 2.751, 17.861], [7.438, 9.621, 23.855], [5.691, 8.332, 23.476], [4.054, 0.252, 20.106], [2.193, 4.349, 21.892], [7.374, 8.25, 19.926], [3.942, 1.938, 23.914], [0.368, 5.455, 20.264], [5.592, 5.312, 18.326], [9.311, 5.322, 18.139], [9.194, 3.09, 23.48], [0.44, 0.505, 22.381], [5.696, 4.34, 21.895], [0.444, 1.939, 23.909], [4.106, 0.708, 16.336], [0.284, 0.224, 20.103], [8.919, 2.538, 17.338], [9.189, 8.333, 23.474], [9.166, 9.342, 19.819], [3.936, 9.623, 23.85], [7.44, 7.181, 23.902], [7.522, 2.904, 19.764], [7.448, 8.133, 16.356], [3.966, 5.398, 20.256], [9.306, 7.953, 18.254], [7.44, 5.75, 22.376], [7.441, 1.398, 18.414], [7.478, 0.312, 20.204], [2.296, 0.241, 18.046], [5.63, 9.278, 19.798], [5.831, 0.117, 18.153], [4.017, 1.366, 18.331], [3.937, 7.183, 23.902], [3.94, 4.378, 23.848], [2.193, 3.992, 19.761], [2.391, 10.415, 15.762], [0.436, 9.624, 23.846], [3.938, 5.752, 22.376], [9.332, 8.752, 16.339], [7.454, 5.403, 20.22], [7.444, 1.936, 23.917], [3.941, 0.505, 22.388], [0.442, 4.379, 23.843], [3.871, 6.689, 18.62], [5.694, 9.591, 21.897], [2.191, 6.871, 22.078], [5.694, 3.087, 23.482], [2.193, 1.619, 22.094], [8.885, 10.459, 18.02], [5.69, 6.865, 22.085], [0.015, 7.132, 16.155], [2.188, 9.595, 21.892], [9.192, 4.344, 21.892], [2.193, 3.09, 23.478], [5.693, 1.616, 22.1], [5.264, 4.374, 16.514], [1.179, 2.06, 15.892], [9.191, 1.619, 22.096], [7.442, 0.502, 22.389], [0.37, 2.999, 19.569], [3.251, 8.674, 15.463], [1.153, 4.618, 15.972], [2.189, 8.335, 23.471], [2.132, 5.436, 18.419], [5.716, 4.01, 19.847], [0.439, 5.754, 22.37], [7.445, 4.377, 23.85], [9.184, 9.594, 21.895], [9.19, 4.155, 19.83], [0.459, 6.754, 18.627], [0.441, 7.183, 23.898], [5.41, 7.999, 18.097], [7.341, 6.833, 18.244], [9.232, 4.387, 16.218], [2.164, 9.367, 19.745], [0.383, 10.155, 16.271], [3.972, 2.885, 19.853], [2.171, 6.749, 15.755], [2.132, 1.991, 12.182], [7.103, 4.765, 15.964], [4.093, 6.059, 16.51], [3.931, 8.123, 20.062], [9.003, 9.724, 14.49], [0.332, 1.304, 18.083], [5.439, 9.259, 16.176], [2.158, 7.797, 17.952], [3.618, 3.518, 15.611], [0.415, 8.121, 20.058], [1.746, 0.401, 13.907], [10.338, 0.96, 14.473], [6.432, 10.353, 14.695]]}, "structure_after_r2SCAN": {"cell_angstrom": [10.5, 10.5, 29.0], "elements": "O O Si O Si O O O O O Si Si O O O O O O O Si O O Si O O O O O Si O O O O Si O Si O Si O O Si O O O Si O O O Si O Si Si Si Si Si O O O O O O O O O Si Si Si Si O Si O Si O O O Hf O O O O O O O Hf Hf O O O O O Hf Hf O O O O O O Hf Hf O O Hf O Hf O O Hf Hf O Hf Hf O O Hf O Hf O O Hf O O O O O O Hf O Hf O O Hf O O O Hf O Hf Hf O O Hf Hf O O Y Y Lu O O Y Y O O O O Y Y O O O O Lu O", "tags": "11101100100001111100010011001010101110101001101101000000001100000111111121221212111222211121221111211111122112211222122221212222112211121122211211111111111111111111", "positions_angstrom": [[2.154, 4.052, 12.341], [10.164, 4.721, 9.327], [2.235, 0.508, 9.321], [2.556, 7.418, 8.553], [1.975, 3.331, 16.124], [8.121, 1.321, 13.169], [2.048, 0.667, 7.726], [3.734, 3.728, 5.792], [1.641, 9.524, 9.699], [0.396, 8.59, 7.508], [4.088, 7.032, 8.203], [5.14, 9.681, 6.674], [4.251, 5.845, 7.115], [2.288, 2.904, 17.721], [5.048, 10.415, 11.773], [7.995, 3.87, 12.291], [0.042, 7.398, 9.648], [0.62, 5.86, 11.538], [7.866, 5.01, 7.403], [4.957, 4.532, 6.477], [5.914, 10.472, 7.875], [8.232, -0.007, 9.15], [1.022, 4.642, 8.366], [4.654, 8.32, 7.413], [6.333, 1.505, 10.161], [6.362, 8.878, 9.998], [7.579, 8.41, 7.704], [7.849, 2.363, 8.143], [8.823, 2.474, 12.184], [9.134, 9.117, 5.632], [10.272, 2.518, 12.893], [1.551, 3.405, 7.454], [7.134, 4.191, 9.783], [1.189, 8.236, 8.856], [7.312, 9.342, 12.399], [10.049, 6.027, 10.332], [5.14, 7.839, 12.003], [7.139, 3.821, 8.223], [3.307, 6.167, 11.553], [9.204, 5.132, 5.26], [2.071, 5.158, 11.226], [6.347, 9.361, 5.598], [3.873, 10.435, 6.0], [2.136, 4.858, 9.579], [5.961, 9.13, 11.53], [7.524, 7.031, 5.517], [5.989, 5.485, 11.684], [1.497, 1.561, 10.25], [2.306, 0.413, 6.142], [3.849, 0.566, 9.586], [7.704, 5.474, 5.855], [7.001, 9.549, 8.698], [0.225, 5.644, 5.648], [2.143, 3.384, 5.912], [7.676, 8.526, 6.079], [5.615, 3.677, 7.694], [6.231, 4.824, 5.448], [2.024, 1.841, 5.409], [4.902, 6.635, 9.543], [8.865, 1.998, 10.659], [0.423, 7.21, 5.192], [0.58, 5.734, 7.242], [1.295, 9.807, 5.477], [1.266, 4.502, 5.083], [0.193, 8.676, 5.917], [4.822, 6.492, 11.158], [7.41, 4.925, 11.17], [7.821, 1.502, 9.525], [8.537, 6.079, 10.934], [7.544, 10.338, 13.639], [4.199, 2.328, 11.571], [4.844, 1.173, 10.727], [8.991, 6.834, 21.921], [5.517, 2.756, 17.724], [7.241, 9.587, 23.695], [5.494, 8.298, 23.315], [3.874, 0.238, 19.96], [1.995, 4.315, 21.731], [7.188, 8.24, 19.744], [3.745, 1.904, 23.754], [0.157, 5.439, 20.108], [5.398, 5.306, 18.165], [9.131, 5.335, 17.988], [8.997, 3.056, 23.319], [0.242, 0.471, 22.22], [5.499, 4.306, 21.734], [0.247, 1.905, 23.748], [3.957, 0.695, 16.208], [0.1, 0.207, 19.949], [8.763, 2.608, 17.289], [8.992, 8.299, 23.313], [8.978, 9.336, 19.654], [3.738, 9.589, 23.689], [7.242, 7.147, 23.742], [7.326, 2.882, 19.653], [7.295, 8.119, 16.192], [3.782, 5.382, 20.1], [9.132, 7.961, 18.099], [7.243, 5.716, 22.215], [7.261, 1.405, 18.28], [7.294, 0.294, 20.054], [2.136, 0.238, 17.908], [5.448, 9.262, 19.632], [5.662, 0.116, 18.013], [3.848, 1.358, 18.192], [3.74, 7.149, 23.741], [3.743, 4.344, 23.687], [2.01, 3.975, 19.61], [2.264, 10.36, 15.671], [0.238, 9.59, 23.686], [3.741, 5.718, 22.215], [9.189, 8.724, 16.185], [7.264, 5.386, 20.053], [7.247, 1.902, 23.756], [3.743, 0.471, 22.227], [0.244, 4.345, 23.682], [3.694, 6.676, 18.465], [5.497, 9.557, 21.736], [1.994, 6.837, 21.917], [5.497, 3.053, 23.322], [1.996, 1.585, 21.933], [8.709, 10.481, 17.869], [5.492, 6.831, 21.925], [-0.17, 7.075, 16.02], [1.99, 9.561, 21.731], [8.995, 4.31, 21.732], [1.996, 3.056, 23.317], [5.496, 1.582, 21.94], [5.105, 4.372, 16.347], [1.008, 2.04, 15.78], [8.994, 1.585, 21.935], [7.244, 0.468, 22.228], [0.194, 2.982, 19.441], [3.152, 8.646, 15.343], [0.998, 4.603, 15.855], [1.992, 8.301, 23.31], [1.948, 5.431, 18.285], [5.532, 4.0, 19.684], [0.242, 5.72, 22.209], [7.247, 4.343, 23.69], [8.987, 9.56, 21.734], [8.999, 4.127, 19.652], [0.27, 6.739, 18.481], [0.243, 7.149, 23.737], [5.223, 7.998, 17.929], [7.164, 6.814, 18.061], [9.11, 4.411, 16.055], [1.98, 9.34, 19.577], [0.253, 10.097, 16.155], [3.792, 2.871, 19.716], [2.011, 6.748, 15.621], [2.184, 2.01, 12.183], [6.961, 4.772, 15.866], [3.912, 6.033, 16.355], [3.753, 8.101, 19.912], [8.885, 9.75, 14.39], [0.152, 1.303, 17.938], [5.313, 9.267, 16.022], [1.976, 7.792, 17.799], [3.456, 3.472, 15.487], [0.228, 8.103, 19.911], [1.695, 0.372, 13.81], [10.273, 0.932, 14.319], [6.367, 10.502, 14.673]]}, "run_times": ["melt and quench of 2 cells with the learned potential PET-MAD, 64 runs (164 atoms): 2,551 to 5,134 s each on 4 vCPUs (AMD EPYC, Intel Xeon).", "r²SCAN relaxation, 128 runs (164 atoms): 140 to 786 s each on 16 vCPUs (AMD EPYC, Intel Xeon).", "HSE06 single point, 4 runs (164 atoms): 558 to 772 s each on 16 vCPUs (AMD EPYC)."]}